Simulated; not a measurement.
{"formula": "CaLaPdGa", "space_group": "F-43m", "property": "optical response and colour of a metal", "method": {"name": "r²SCAN", "program": "dft", "known_error": "In our tests on 21 metals, its reflectance near 633 nm missed the measured one by 4 percentage points in the median, but by 19 to 28 in copper, TiN and AuAl₂, and in an earlier test by 38 in VN."}, "notes": ["The spectrum is that of independent particles, without local fields or spin–orbit coupling. The free electrons' damping isn't calculated, but taken as 0.1 eV. The transitions between bands are smeared by 0.1 eV, and their lifetimes, which would smooth peaks and dips, are left out.", "A reflectance is a flat surface's at normal incidence, and the colour is that of its mirror reflection in daylight. They and ε are means over polarisations. The film is free-standing and has that mean ε, and the sunlight is AM1.5G. The sphere is far smaller than the wavelength, and a value for a range is a mean over photon energy. The dip is the lowest clear local minimum from 390 to 750 nm, and its place is only rough.", "r²SCAN misplaces the f levels of La, so the transitions from or to them are unreliable.", "The lowest plasmon is taken as the first energy at which ε₁ rises through zero with an ε₂ under 2, or under 5 if that zero is sharp. The strongest peak of energy loss can lie far higher. Over 8 eV ε₁ often grazes zero, so the plasmon can be many eV wide, and another zero could have counted. Its energy hasn't been tested against measurement."], "values": {"unscreened_plasma_energy_of_free_electrons_eV": 4.3, "lowest_plasmon_eV": 11.0, "interband_onset_eV": null, "reflectance_percent": {"450 nm": 52, "550 nm": 52, "633 nm": 42, "650 nm": 42}, "permittivity_at_633_nm": {"ε1": 3.6, "ε2": 13}, "dip_in_reflectance": {"wavelength_nm": 660, "reflectance_percent": 42}, "interband_ε2": {"0.5 eV": 55, "0.75 eV": 18, "1 eV": 14, "1.25 eV": 11, "1.5 eV": 9.7, "2 eV": 13, "3 eV": 7.1, "5 eV": 8.7}, "colour_CIELAB": {"L*": 76, "a*": -9, "b*": -1, "C*": 9}, "sunlight_absorbed_by_an_opaque_piece_percent": 44, "daylight_through_a_10_nm_film_percent": 27, "absorption_of_a_small_sphere_in_water_um2_per_um3": {"400 to 700 nm": 23, "700 to 1350 nm": 10}, "mean_interband_ε2_from_800_to_2500_nm": 17}, "structure": {"cell": {"a": 7.316}, "sites": [["Ca", "4a", 0, 0, 0], ["La", "4b", 0.5, 0.5, 0.5], ["Pd", "4c", 0.25, 0.25, 0.25], ["Ga", "4d", 0.75, 0.75, 0.75]], "relaxed_in": "r²SCAN", "starting_structure": "a calculated one from the Alexandria database"}, "ground_state": {"method": "r²SCAN", "program": "dft", "energy_above_hull_meV_per_atom": 105, "magnetic_order": "none"}, "notes_on_the_results": {"notes": ["The mean ε₁ first rises through zero at 1.58 eV, but with an ε₂ of 11 that is too damped to count as a plasmon. The lowest zero that is sharp, or has little loss, is the plasmon at 11.00 eV.", "Up to 8 eV, the mean ε₂ of the transitions between bands has local peaks of 19 at 2.2 eV and 11 at 4.7 eV. It is already over 1 at 0.3 eV, the lowest energy that is looked at, so no onset is given. A clear window, in which it stays under 1 just above the plasmon, is looked for only where the plasmon lies under 5 eV.", "Between 0.5 and 5 eV, a small sphere of it in water absorbs with its most prominent peak at 3.18 eV, where its cross-section for each volume is 45 μm² per μm³ and ε is −1.0 + 6.6i. By 5 eV that cross-section has risen further, to 61. The sphere's plasmon needs ε₁ near −3.5 and a small ε₂."]}, "run_times": {"this_property": ["r²SCAN single point with independent-particle optics (4 atoms, 9×9×9 k-mesh, 77 bands, k·p interpolation between the k-points): 34 s on 4 vCPUs (Intel Xeon)."]}}